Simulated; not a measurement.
{"formula": "CsLiThO3", "space_group": "Cmcm", "property": "spin–orbit splittings at the band edges", "method": {"name": "r²SCAN with spin–orbit coupling", "program": "dft", "known_error": "In our tests on 11 semiconductors with no atom heavier than tellurium, r²SCAN's split-off energies were typically 5% under the measured ones (in Carrier and Wei, arXiv:cond-mat/0403409), while its gaps are usually too narrow, and its spin splittings have had only one test against measurement (Sakano et al., arXiv:1205.3005)."}, "notes": ["The bands, and so the gap, were made self-consistent with spin–orbit coupling, with no atom moved.", "The crystal has an inversion, which with time reversal keeps every level twofold, so no band's spins are split.", "Coordinates of k are in the reciprocal axes of the conventional cell.", "The remaining notes are on the crystal's structure and ground state.", "The gap in r²SCAN is typically 20 to 30% too narrow, by our tests.", "With spin–orbit coupling a gap in r²SCAN is usually too narrow, so it needn't be nearer the real one than the gap without."], "values": {"r²SCAN_gap_without_the_coupling_eV": 4.42, "r²SCAN_gap_with_the_coupling_eV": 4.18, "valence_top_at": "zone-boundary point k = (0.5, 0.5, 0)", "conduction_bottom_at": "near k = (0.53, 0, 0)", "valence_spin_splitting_meV": 0, "valence_spin_splitting_coefficient_α_eV_Å": 0, "conduction_spin_splitting_meV": 0, "conduction_spin_splitting_coefficient_α_eV_Å": 0}, "structure": {"cell": {"a": 3.695, "b": 13.093, "c": 9.238}, "sites": [["Cs", "4c", 0, 0.2646, 0.25], ["Li", "4c", 0, 0.5454, 0.25], ["Th", "4a", 0, 0, 0], ["O", "4c", 0, 0.9693, 0.25], ["O", "8f", 0, 0.399, 0.5577]], "relaxed_in": "r²SCAN", "starting_structure": "a calculated one from the Alexandria database"}, "ground_state": {"method": "r²SCAN", "program": "dft", "energy_above_hull_meV_per_atom": 10, "magnetic_order": "none"}, "notes_on_the_results": {"notes": ["Without the coupling, neither edge is a threefold level that lies clear of the other bands, so no split-off energy is given."]}, "run_times": {"this_property": ["r²SCAN+SOC single point with band energies (12 atoms, 40 k-points, with a search for the band edges over many further k-points): 15 s on 16 vCPUs (AMD EPYC)."]}}